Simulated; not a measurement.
{"material": "amorphous Hf₆₈La₁₉Al₇Zr₆ oxide", "family": "amorphous high-κ oxides", "design": {"base": "Hf", "second": "Al", "second_percent": 7, "third": "Zr", "third_percent": 6, "fourth": "La", "fourth_percent": 19, "nitrogen": 0}, "nominal_atomic_percent": {"Al": 2.44, "Hf": 23.69, "La": 6.62, "O": 65.16, "Zr": 2.09}, "method": "One cell of this glass, which learned potentials quenched from the melt and DFT then relaxed. One cell's values scatter about the glass's. Springs kept the hot anions from pairing. So fast a quench leaves more disorder than a real glass has, and the composition may really crystallise or unmix. VASP then calculated the cells in r²SCAN+rVV10 at one k-point, without spin. A cell counts as relaxed if no force is over 0.15 eV/Å. A learned potential proposes how the ions follow a strain or a field, and directions in which it slides are pinned. That can leave one cell's modulus a fifth too high. The moduli are Voigt's averages, an upper bound. Neighbours are counted within 1.32 times the cation's usual distance to its three nearest anions, and their means are over the cations. The mean bond length averages each kind of bond's median. The formation energy is from the elements' crystals and molecules, whose runs had their own cutoff and k-meshes, with no correction. The electrons' responses are plain r²SCAN's. The spectrum is of independent electrons on a finer mesh, with the empty bands raised by HSE06's shift. Tauc's line is fitted where α is 30,000 to 200,000 per cm, and no gap is given where it ends well below the cells' lowest transitions. The index is at 633 nm, from ε∞ in a finite field, with that spectrum's dispersion.", "check_against_measurements": {"summary": "Against measurements on dense films and bulk glasses of oxides and oxynitrides, this method's mean error, and its root-mean-square error in a change, were: density 1% low and 5% (45 cases); Young's modulus 18% low and 21% (29 cases); index 1% high and 3% (34 cases); dielectric constant κ 3% low and 37% (76 cases); Tauc gap 13% low and 23% (31 cases, and 1 with no value). Over amorphous materials of all sorts, they were 1% high and 2% for 50 bond lengths, and 1% high and 13% for 53 coordination numbers. No formation energy or thermal conductivity was compared.", "properties": {"density": {"bar": "met", "least_change_taken_as_resolved": "12%"}, "Young's modulus": {"bar": "missed, with an error in a change of 21% (23% among films), against a bar of 11% and 64% for predicting no change", "least_change_taken_as_resolved": "26%"}, "refractive index": {"bar": "missed, with an error in a change of 4.1% among films, against a bar of 3.5% and 19% for predicting no change", "least_change_taken_as_resolved": "7%"}, "dielectric constant κ": {"bar": "missed, with an error in a change of 37% (45% among films), against a bar of 15% and 90% for predicting no change", "least_change_taken_as_resolved": "57%"}, "Tauc gap": {"bar": "missed, with an error in a change of 23%, against a bar of 9% and 39% for predicting no change", "least_change_taken_as_resolved": "26%"}, "mean bond length": {"bar": "missed, with an error in a change of 2.7% among films, against a bar of 2% and 22% for predicting no change", "least_change_taken_as_resolved": "4%"}, "mean coordination number": {"bar": "missed, with an error in a change of 13% (15% among films), against a bar of 10% and 69% for predicting no change", "least_change_taken_as_resolved": "17%"}}}, "atoms_in_the_cell": {"Al": 2, "Hf": 24, "La": 6, "O": 64, "Zr": 2}, "density_g_per_cm3": 8.27, "youngs_modulus_gpa": 131.279, "mean_coordination": 6.471, "mean_bond_length_angstrom": 2.176, "formation_energy_ev_per_atom": -3.713, "static_dielectric_constant": 19.848, "refractive_index": 2.059, "tauc_gap_ev": 5.434, "bulk_modulus_gpa": 136.515, "shear_modulus_gpa": 48.995, "electronic_dielectric_constant": 4.121, "hse06_gap_between_levels_at_gamma_ev": 5.147, "failures": [], "structure_from_the_learned_potential": {"cubic_cell_side_angstrom": 10.893, "positions_angstrom": {"Al": [[1.219, 2.057, 2.513], [2.072, 8.123, 1.224]], "Hf": [[3.321, 10.369, 8.036], [9.944, 4.368, 4.484], [7.395, 2.532, 10.492], [8.923, 1.481, 2.767], [5.045, 1.289, 2.086], [3.886, 1.325, 5.126], [8.919, 4.82, 1.444], [8.779, 9.566, 4.393], [8.706, 0.071, 8.533], [6.89, 5.93, 9.365], [3.918, 2.712, 10.132], [8.911, 3.306, 7.436], [10.863, 2.625, 10.51], [1.975, 5.344, 0.959], [5.798, 9.348, 3.228], [0.349, 9.276, 8.817], [6.004, 1.44, 7.561], [6.615, 3.441, 4.203], [5.14, 5.868, 1.283], [8.605, 7.027, 6.87], [10.411, 5.841, 9.466], [5.373, 6.507, 4.388], [2.215, 10.722, 0.275], [2.867, 4.177, 3.869]], "La": [[9.698, 8.523, 1.236], [1.276, 6.948, 5.693], [0.386, 0.463, 5.349], [3.402, 7.086, 9.126], [5.915, 9.556, 10.116], [1.596, 3.122, 7.474]], "O": [[5.723, 4.774, 5.454], [5.731, 2.199, 5.726], [3.532, 5.911, 5.054], [5.251, 5.738, 8.281], [7.379, 0.613, 10.138], [9.086, 6.445, 10.884], [4.514, 0.095, 3.65], [10.422, 10.581, 7.526], [10.0, 6.034, 5.764], [6.893, 1.69, 2.901], [3.908, 4.622, 10.878], [4.162, 3.113, 8.136], [9.022, 2.683, 0.851], [4.701, 8.768, 7.946], [8.574, 5.34, 8.223], [6.189, 5.108, 2.945], [7.118, 4.727, 0.278], [2.462, 5.493, 7.392], [8.201, 3.924, 5.632], [4.744, 0.034, 6.551], [1.894, 2.829, 9.879], [3.55, 9.566, 10.099], [6.819, 10.396, 7.95], [3.307, 7.045, 0.604], [10.521, 2.9, 6.236], [9.66, 5.759, 2.956], [1.016, 6.891, 1.858], [10.448, 7.393, 8.135], [6.868, 7.061, 5.731], [0.698, 1.266, 0.992], [2.146, 1.503, 3.889], [2.39, 0.82, 6.61], [9.436, 9.565, 9.845], [4.849, 8.417, 4.912], [3.523, 5.455, 2.491], [8.416, 3.625, 3.159], [8.507, 8.942, 6.353], [4.549, 2.818, 3.469], [9.057, 0.652, 4.597], [10.623, 2.458, 3.375], [9.469, 1.883, 9.252], [4.616, 0.856, 9.091], [10.761, 4.487, 0.473], [8.034, 1.516, 7.158], [7.33, 7.641, 8.414], [5.833, 7.075, 10.653], [3.199, 3.266, 5.695], [10.617, 3.973, 8.739], [1.087, 4.808, 4.568], [6.951, 3.238, 8.687], [9.438, 10.547, 2.228], [7.791, 8.604, 2.911], [6.8, 10.068, 4.835], [1.408, 6.039, 9.976], [10.75, 9.132, 4.668], [0.963, 8.851, 10.816], [2.42, 9.649, 1.918], [1.889, 3.61, 2.097], [5.309, 7.491, 2.536], [3.41, 1.357, 0.809], [5.619, 2.472, 0.435], [1.996, 8.726, 7.67], [1.571, 0.059, 9.21], [5.746, 10.367, 1.454]], "Zr": [[4.29, 4.699, 6.831], [6.186, 8.99, 6.482]]}}, "structure_relaxed_by_dft": {"cubic_cell_side_angstrom": 10.859, "positions_angstrom": {"Al": [[1.23, 2.016, 2.492], [2.106, 8.037, 1.194]], "Hf": [[3.267, 10.334, 8.031], [9.92, 4.384, 4.5], [7.402, 2.526, 10.422], [8.928, 1.455, 2.769], [5.058, 1.311, 2.077], [3.857, 1.329, 5.104], [8.892, 4.775, 1.438], [8.692, 9.608, 4.447], [8.647, 0.032, 8.317], [6.833, 5.823, 9.266], [3.898, 2.649, 10.11], [8.883, 3.333, 7.432], [10.809, 2.561, 10.464], [2.011, 5.236, 0.877], [5.762, 9.328, 3.204], [0.306, 9.287, 8.844], [5.907, 1.463, 7.576], [6.621, 3.442, 4.202], [5.142, 5.842, 1.253], [8.618, 7.121, 6.895], [10.363, 5.851, 9.466], [5.43, 6.512, 4.353], [2.212, 10.632, 0.324], [2.854, 4.194, 3.828]], "La": [[9.821, 8.169, 1.7], [1.259, 6.982, 5.666], [0.404, 0.469, 5.319], [3.39, 7.045, 9.052], [5.949, 9.477, 10.066], [1.586, 3.155, 7.47]], "O": [[5.803, 4.828, 5.444], [5.65, 2.275, 5.745], [3.58, 5.866, 4.989], [5.204, 5.711, 8.18], [7.268, 0.666, 9.923], [9.125, 6.458, 0.092], [4.515, 0.11, 3.63], [10.471, 10.621, 7.455], [9.954, 6.047, 5.751], [6.899, 1.713, 2.903], [3.917, 4.577, 10.813], [4.219, 3.049, 8.108], [8.998, 2.615, 0.853], [4.64, 8.743, 7.907], [8.59, 5.393, 8.182], [6.199, 5.076, 2.918], [7.143, 4.7, 0.26], [2.488, 5.438, 7.338], [8.185, 3.923, 5.617], [4.688, 0.061, 6.539], [1.885, 2.869, 9.893], [3.533, 9.494, 10.085], [6.706, 10.375, 7.893], [3.321, 6.972, 0.552], [10.505, 2.948, 6.203], [9.571, 5.851, 2.919], [1.067, 6.797, 1.851], [10.424, 7.401, 8.126], [6.954, 7.144, 5.653], [0.678, 1.211, 0.997], [2.145, 1.432, 3.857], [2.352, 0.852, 6.61], [9.338, 9.582, 9.67], [4.814, 8.386, 4.882], [3.524, 5.415, 2.423], [8.445, 3.629, 3.16], [8.474, 9.1, 6.504], [4.534, 2.823, 3.464], [9.016, 0.722, 4.654], [10.618, 2.439, 3.368], [9.424, 1.862, 9.174], [4.542, 0.819, 9.105], [10.726, 4.426, 0.481], [7.913, 1.593, 7.13], [7.242, 7.595, 8.358], [5.817, 7.002, 10.557], [3.134, 3.255, 5.648], [10.554, 3.968, 8.742], [1.073, 4.847, 4.51], [6.965, 3.401, 8.676], [9.382, 10.432, 2.38], [7.738, 8.527, 3.017], [6.735, 10.089, 4.835], [1.404, 5.992, 9.911], [10.636, 8.957, 4.634], [0.941, 8.797, 10.82], [2.435, 9.537, 1.961], [1.901, 3.56, 2.075], [5.297, 7.473, 2.486], [3.387, 1.335, 0.846], [5.619, 2.463, 0.413], [1.95, 8.714, 7.627], [1.556, 0.082, 9.241], [5.777, 10.36, 1.437]], "Zr": [[4.312, 4.624, 6.743], [6.116, 8.979, 6.47]]}}, "run_times": ["melt and quench on the learned potential PET-MAD-S 1.6 (with VASP's single points, to correct its pressure), 6 runs (98 to 103 atoms): 6,865 to 13,785 s each on 4 vCPUs (AMD EPYC).", "r²SCAN+rVV10 relaxation in VASP, 6 runs (98 to 103 atoms): 817 to 6,645 s each on 16 vCPUs (AMD EPYC).", "r²SCAN response to a field in VASP, 4 runs (98 to 103 atoms): 1,812 to 3,550 s each on 16 vCPUs (AMD EPYC, Intel Xeon).", "r²SCAN+rVV10 force constants in VASP, 4 runs (98 to 103 atoms): 529 to 1,631 s each on 16 vCPUs (AMD EPYC, Intel Xeon).", "r²SCAN+rVV10 elastic constants in VASP, 6 runs (98 to 103 atoms): 1,655 to 2,776 s each on 16 vCPUs (AMD EPYC, Intel Xeon).", "HSE06 levels in VASP, 4 runs (98 to 103 atoms): 281 to 408 s each on 16 vCPUs (AMD EPYC, Intel Xeon).", "r²SCAN optical spectrum in VASP, 4 runs (98 to 103 atoms): 815 to 1,125 s each on 16 vCPUs (AMD EPYC, Intel Xeon)."]}